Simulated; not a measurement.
{"formula": "Ni8GaB2", "space_group": "C2/m", "property": "electric field gradients and quadrupole couplings", "method": {"name": "r²SCAN", "program": "our DFT code", "known_error": "In our tests on 74 crystals, 83 quadrupole couplings of various elements lay typically 10% from the measured ones, and within 25% four times in five, though small ones can be far off."}, "notes": ["The gradients are for atoms at rest. Vzz is the tensor's principal value of largest size. A coupling is the size of eQVzz/h, for the isotope's tabulated quadrupole moment Q (Stone, IAEA, INDC(NDS)-0833, 2021). A site's number counts its element's sites in the structure's order."], "caution": "Some of these results are doubtful; see the notes after them.", "values": {"sites": {"Ni1": {"Vzz_1e21_V_per_m2": -1.08, "asymmetry": 0.34, "isotope": "61Ni", "quadrupole_coupling_size_MHz": 4.23, "highest_NQR_line_MHz": 2.15}, "Ni2": {"Vzz_1e21_V_per_m2": -3.33, "asymmetry": 0.08, "isotope": "61Ni", "quadrupole_coupling_size_MHz": 13.0, "highest_NQR_line_MHz": 6.52}, "Ni3": {"Vzz_1e21_V_per_m2": -1.31, "asymmetry": 0.34, "isotope": "61Ni", "quadrupole_coupling_size_MHz": 5.14, "highest_NQR_line_MHz": 2.62}, "Ga": {"Vzz_1e21_V_per_m2": 2.54, "asymmetry": 0.8, "Vzz_axis": "along c", "isotope": "69Ga", "quadrupole_coupling_size_MHz": 10.5, "highest_NQR_line_MHz": 5.79}, "B": {"Vzz_1e21_V_per_m2": 0.35, "asymmetry": 0.58, "isotope": "11B", "quadrupole_coupling_size_MHz": 0.344, "highest_NQR_line_MHz": 0.182}}}, "structure": {"cell": {"a": 6.286, "b": 9.26, "c": 3.905, "beta": 105.12}, "sites": [["Ni", "4g", 0, 0.2531, 0], ["Ni", "4i", 0.3946, 0, 0.2018], ["Ni", "8j", 0.2008, 0.1306, 0.5868], ["Ga", "2a", 0, 0, 0], ["B", "4h", 0, 0.3154, 0.5]], "relaxed_in": "r²SCAN", "starting_structure": "a calculated one from the Alexandria database"}, "ground_state": {"method": "r²SCAN", "program": "our DFT code", "energy_above_hull_meV_per_atom": 82, "magnetic_order": "none"}, "notes_on_the_results": {"notes": ["By Löwdin's projections, Ga's p orbital along the axis of Vzz holds 0.92 electrons, and the two across it 0.91 each on average. These counts move charge from anions to cations, so they compare only between sites with like neighbours, and to about 0.03 electron. In our tests an imbalance of under 0.2 electron followed the gradient poorly.", "The gradient at Ni1, Ni2 and Ni3 is less sure than the known error says. In our repeats of gradients over 0.3 × 10²¹ V/m² that passed our other checks, our DFT code's and VASP's sizes differed by over a quarter at 17 of 48 sites of Ni and 12 of 44 of Ir, against 4% of all others.", "At Ni1, Ni2, Ni3 and B, a coarser mesh of k-points may change the gradient by up to a quarter, or by 0.04 × 10²¹ V/m² where it is small."]}, "run_times": {"this_property": ["Our DFT code, r²SCAN single point with electric field gradients, 2 runs (11 atoms): 40 s (896 k-points) and 52 s (1,792 k-points) on 16 vCPUs (Intel Xeon).", "Our DFT code, r²SCAN single point (11 atoms, 896 k-points): 26 s on 16 vCPUs (AMD EPYC).", "Together these used 31 vCPU-minutes."]}}